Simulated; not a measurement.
{"formula": "Y4W2Si3C3", "space_group": "C2/c", "property": "orbital make-up of the electronic states", "method": {"name": "r²SCAN, with Löwdin's projections of the states", "program": "our DFT code", "known_error": "In our tests on 61 crystals, our DFT code and VASP agreed within 0.05 eV on a centre and 1 point on a share nine times in ten, but another choice of orbitals often changes a share by 10 to 60% of itself, and typically moves a centre by 0.1 eV, or by 0.3 for an early metal's d and 0.7 for a metal's p."}, "notes": ["Our DFT code projects the states on free atoms' orbitals, made orthogonal by Löwdin's method, and our own script averages over energy, so counts and shares are approximate.", "A shell's centre is the mean energy of the middle 80% of its filled states, over all its element's atoms, and its marks are the means around their 10% and 90% points. Its count includes its share of the bonds, so a formally empty shell has one too.", "Energies are from the Fermi level, and states are counted down to −17 eV. A shell may have gaps between its marks, so its centre is a mean and needn't be a level. Weight in a distant band can pull a mark far out, and the centre too.", "Densities of states are of both spins, and are converged to about 5%, except beside narrow peaks and in dips. Those at the Fermi level are averaged over about 0.1 eV, so beside a steep edge they take in its tail.", "The rest of the states lies in shells that aren't named, such as most elements' outer s, or in no orbital, as between the atoms. Most metals' empty p shells aren't projected on, so their neighbours' counts and shares take in part of that weight.", "The d shell of Y is wide enough to take in part of the neighbours' states, so its weight in the filled states and at the Fermi level can be too high.", "These states are calculated without spin–orbit coupling, which would split W 5d."], "structure": {"cell": {"a": 10.14, "b": 5.932, "c": 13.765, "beta": 104.59}, "sites": [["Y", "8f", 0.1186, 0.0736, 0.1063], ["Y", "8f", 0.2086, 0.0906, 0.3934], ["W", "8f", 0.0644, 0.41, 0.9232], ["Si", "4e", 0, 0.819, 0.25], ["Si", "8f", 0.1196, 0.4686, 0.2477], ["C", "4c", 0.25, 0.25, 0], ["C", "8f", 0.0744, 0.277, 0.4999]], "relaxed_in": "r²SCAN", "starting_structure": "a calculated one from the Open Quantum Materials Database"}, "values": {"filled_shells": {"Y 4d": {"electrons_per_atom": 2.1, "centre_eV": null, "lower_mark_eV": null, "upper_mark_eV": -0.5}, "W 5d": {"electrons_per_atom": 4.8, "centre_eV": -3.36, "lower_mark_eV": null, "upper_mark_eV": -0.6}, "Si 3p": {"electrons_per_atom": 2.9, "centre_eV": -3.54, "lower_mark_eV": null, "upper_mark_eV": -1.4}, "C 2p": {"electrons_per_atom": 3.2, "centre_eV": -3.48, "lower_mark_eV": -5.1, "upper_mark_eV": -1.8}}, "states_at_the_fermi_level_per_eV_per_atom": 0.37, "mean_states_per_eV_per_atom_in_ranges_from_the_fermi_level": {"−1.5 to 0 eV": 0.33, "−0.3 to 0 eV": 0.37, "0 to 0.3 eV": 0.31, "0 to 1.5 eV": 0.39}, "shares_at_the_fermi_level_percent": {"Y 4d": 39, "W 5d": 30, "Si 3p": 16, "C 2p": 7, "the rest": 9}, "states_at_the_fermi_level_per_eV_per_atom_of_its_element": {"Y 4d": 0.43, "W 5d": 0.66, "Si 3p": 0.23, "C 2p": 0.11}}, "ground_state": {"method": "r²SCAN", "program": "our DFT code", "energy_above_hull_meV_per_atom": 66, "magnetic_order": "none"}, "notes_on_the_results": {"notes": ["Part of Y 4d lies far down, among the s bands, which pull its lower mark down to −8.8 eV, and can pull its centre too, which comes out at −3.00 eV, so neither is given as a value.", "Part of W 5d lies far down, among the s bands, which pull its lower mark down to −7.8 eV, so that isn't given as a value.", "Part of Si 3p lies far down, among the s bands, which pull its lower mark down to −7.8 eV, so that isn't given as a value.", "Within 1.5 eV of the Fermi level the density of states, per eV and atom and averaged over about 0.1 eV, is highest (0.46) at −0.50 eV. Within 1.5 eV of the Fermi level it is lowest (0.078) at the lower end of that range."]}, "run_times": {"this_property": ["Our DFT code, r²SCAN single point with density of states (24 atoms, 7×7×7 k-mesh, 13×13×13 k-mesh for the density of states): 9.6 min on 16 vCPUs (Intel Xeon)."]}}